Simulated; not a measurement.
{"material": "amorphous SiO₂/largely crystalline HfO₂ with an oxide layer of 75% Mo and 25% Dy", "family": "dipole layers between amorphous silica and largely crystalline hafnia", "design": {"dopant": "Mo", "codopant": "Dy", "share": 25}, "added_cations_1e14_per_cm2": {"Dy": 1.81, "Mo": 5.44}, "method": "Learned potentials made this structure. NEP89 quenched the two films, and PET-MAD relaxed them, and then, with every mass set to 25 u, melted the middle of the stack at 5000 K, held it at 3200 K for 4.5 ps, cooled it to 1400 K in 9 ps and then to 100 K, and relaxed it. r²SCAN in our DFT code at 500 eV (PAW, Γ point, dipole correction) then relaxed it for up to 12 steps, towards 0.12 eV/Å. Atoms tagged 0 stayed where the potentials put them, and those tagged 2 moved as one body. The undoped stacks' and crystalline oxides' values were calculated beforehand in our DFT code, with the same PAW files. A threshold shift is the vacuum step of a blank, which is the same stack with a layer of HfO₂, less this stack's. The learned potential is poor for open 4f shells, so it melted Y in place of Dy, and only the DFT relaxation tells the two apart. There Dy is trivalent, with its 4f electrons held in the core, so their levels are left out of the gap.", "check_against_measurements": "This method missed its check: for six elements, differences between mean shifts were 0.32 V off, where 0.25 was allowed and predicting no change gives 0.44. That supports a large change's direction, and not its size. The other quantities are unchecked. Measured with Dy alone, in other stacks: about −0.25 V from a 1 nm cap, of which an unknown share reached the interface (Van Elshocht et al., Journal of Vacuum Science and Technology B 27, 209, 2009). No measured shift was compared for Mo.", "limits": "There is no silicon channel, gate metal or fixed charge, and the layer was put at the interface by hand. The potentials have no explicit long-range electrostatics. PET-MAD's energies favour large dipoles more than r²SCAN's do, so it probably exaggerates differences between layers. The slab's free faces can set its gap. The melt's height is fixed by an assumed volume for each oxide, which the added thickness mostly repeats.", "note": "This is one small glass. Its step scatters from glass to glass by 0.6 to 1.2 V, depending on the layer, so only the mean of many is a prediction. A state's shares are as our DFT code divides it among the atoms, and another division would give other shares.", "caution": "Some of these results are doubtful; see the notes after them.", "zero_of_the_shifts": "The blank only adds HfO₂ to HfO₂, which should shift nothing, yet its vacuum step lies 0.26 ± 0.05 V from that of the stack with no layer, for an unknown cause. So the zero of these shifts is unsure by about that much, and those from the blank were mostly more negative than the measured ones. This layer's mean shift is negative from the blank and positive from the stack with no layer, so the calculation doesn't show which way it moves a threshold.", "threshold_shift_of_all_cells_V": {"mean": -0.153, "standard_error": 0.077, "cells": 123, "mean_from_the_stack_with_no_layer": 0.105}, "r2SCAN": {"vacuum_step_hafnia_less_silica_eV": -1.452, "slab_gap_eV": 2.073, "highest_filled_state_shares": {"Si": 0.01, "O": 0.95, "Hf": 0.03, "Mo": 0.01, "Dy": 0.0}, "lowest_empty_state_shares": {"Si": 0.0, "O": 0.37, "Hf": 0.03, "Mo": 0.6, "Dy": 0.0}, "threshold_shift_V": -0.523, "largest_force_left_eV_per_angstrom": 0.113, "dopants": {"Dy": {"effective_coordination_number": 5.71, "oxygen_bond_angstrom": 2.317, "share_of_its_oxygens_on_Si": 0.15, "share_of_its_oxygens_on_Hf": 0.31}, "Mo": {"effective_coordination_number": 4.16, "oxygen_bond_angstrom": 1.811, "share_of_its_oxygens_on_Si": 0.15, "share_of_its_oxygens_on_Hf": 0.38}}, "Si_O_Si_bridges": 45, "oxygens_on_one_Si": 6, "O_O_bonds": 0}, "structure_from_the_learned_potentials": {"cell_angstrom": [10.5, 10.5, 30.0], "elements": "Si Si O O O Si O Si Si O O Si O O Si O O O O O O Si O O Si Si Si Si O O O Si O O O O Si O Si O O O O O Si O O O Si O O Si O Si O O Si O O O Si O Si O O O O O Si O Si O O O O Hf O Hf O Hf O O Hf O Hf Hf O O Hf O O O Hf O Hf O Hf O O O Hf O Hf O Hf Hf O Hf O O O O O O O O O O O O Hf O O O O Hf Hf O O Hf O O O Hf Hf Hf O Hf O O Hf O O O O O O O O O Mo O Mo O Mo O Dy O O O Dy Mo O O Mo O O O O Mo O O O", "tags": "01101100010001111011011010111101100111011111110010010011101000001100010021211111222212222112121221111122111221211121212122121212122221222111221111111111111111111111111111111", "positions_angstrom": [[5.265, 9.789, 6.064], [7.606, 5.725, 9.094], [1.427, 6.136, 13.708], [4.364, 3.748, 6.469], [8.7, 5.23, 10.211], [1.526, 4.979, 12.542], [2.082, 4.79, 7.12], [4.171, 7.804, 8.078], [0.012, 1.104, 6.791], [4.116, 10.04, 11.575], [4.382, 6.175, 7.797], [0.307, 8.926, 5.8], [2.952, 1.602, 7.274], [10.17, 1.435, 13.23], [9.006, 8.256, 11.304], [8.301, 3.222, 12.803], [5.477, 3.133, 12.716], [5.263, 8.869, 7.442], [10.045, 3.04, 10.933], [8.371, 9.627, 11.89], [6.665, 4.502, 8.59], [4.031, 8.476, 11.226], [1.789, 2.939, 8.999], [0.81, 10.486, 5.903], [7.711, 10.115, 13.311], [8.231, 9.89, 6.037], [1.334, 8.733, 12.427], [6.464, 6.814, 11.514], [3.144, 4.649, 12.409], [7.628, 0.674, 16.911], [0.596, 0.721, 8.289], [6.956, 2.491, 12.236], [0.558, 3.828, 13.185], [3.448, 6.298, 5.428], [4.139, 8.991, 5.138], [7.985, 7.148, 11.962], [2.874, 0.573, 11.428], [6.878, 2.652, 10.607], [2.056, 1.378, 8.607], [2.676, 7.91, 11.979], [9.155, 8.236, 9.677], [1.507, 10.247, 11.848], [6.559, 6.675, 9.897], [5.764, 5.525, 12.195], [10.156, 4.502, 10.211], [3.173, 1.842, 12.306], [1.498, 8.148, 5.009], [10.365, 4.466, 8.596], [9.893, 2.864, 12.556], [6.758, 9.815, 5.378], [2.825, 8.132, 7.219], [5.914, 3.378, 9.499], [8.307, 6.558, 7.889], [2.994, 7.885, 5.612], [3.946, 8.083, 9.65], [2.807, 0.686, 9.806], [4.669, 4.363, 11.911], [8.932, 0.849, 6.428], [0.006, 8.021, 11.865], [9.318, 9.075, 5.111], [3.603, 5.219, 6.689], [0.397, 2.699, 6.681], [4.455, 2.186, 7.076], [5.073, 0.924, 6.239], [4.678, 4.045, 10.331], [0.836, 5.287, 11.076], [5.297, 2.321, 8.475], [10.45, 8.149, 7.218], [1.056, 3.74, 7.79], [5.417, 7.974, 11.845], [9.045, 8.014, 8.048], [8.076, 9.159, 7.47], [2.094, 5.652, 24.932], [7.347, 4.526, 19.377], [9.09, 5.651, 24.928], [9.028, 8.417, 19.472], [7.368, 9.683, 19.362], [3.742, 5.854, 20.849], [1.979, 1.126, 14.605], [7.34, 0.59, 20.849], [9.083, 2.842, 24.988], [2.089, 0.401, 24.938], [0.341, 1.693, 24.566], [0.345, 0.439, 22.982], [9.101, 3.11, 19.792], [9.096, 9.53, 23.468], [9.095, 0.402, 24.939], [0.34, 3.166, 23.179], [3.842, 6.941, 24.564], [4.268, 4.072, 15.186], [2.293, 10.025, 17.846], [5.591, 8.091, 24.991], [7.252, 5.919, 20.827], [5.587, 0.401, 24.924], [5.649, 8.547, 19.139], [7.35, 0.434, 22.981], [2.093, 4.279, 23.46], [9.058, 4.499, 21.328], [2.007, 4.567, 21.333], [2.059, 1.819, 21.123], [5.588, 3.237, 19.708], [5.561, 9.735, 21.302], [9.087, 4.276, 23.462], [7.328, 5.688, 22.982], [0.269, 5.834, 20.784], [3.894, 0.526, 20.916], [0.104, 7.021, 19.016], [5.585, 4.281, 23.464], [2.094, 2.843, 24.988], [0.097, 0.294, 16.189], [2.092, 8.093, 24.99], [9.044, 7.028, 21.004], [2.194, 9.825, 21.283], [5.632, 1.81, 21.128], [7.346, 8.412, 23.179], [5.482, 2.737, 17.644], [5.587, 5.649, 24.942], [5.387, 7.019, 20.59], [3.83, 0.432, 22.976], [9.072, 1.739, 21.225], [5.593, 9.523, 23.461], [5.584, 2.841, 24.988], [2.019, 6.992, 20.459], [3.843, 8.408, 23.171], [9.136, 9.728, 21.22], [3.837, 1.692, 24.558], [1.989, 3.142, 19.628], [3.839, 3.156, 23.163], [5.585, 4.573, 21.331], [7.341, 6.941, 24.566], [0.345, 8.412, 23.169], [0.346, 5.689, 22.977], [7.334, 3.161, 23.169], [0.422, 0.504, 20.856], [0.345, 6.945, 24.56], [2.094, 9.529, 23.462], [3.846, 5.685, 22.98], [7.492, 9.333, 16.14], [5.364, 5.563, 17.499], [3.486, 7.924, 18.801], [7.337, 1.695, 24.56], [9.097, 8.091, 24.991], [0.243, 1.883, 19.346], [0.428, 9.437, 19.355], [3.808, 1.972, 19.417], [1.061, 9.004, 14.048], [6.39, 2.351, 15.137], [4.263, 0.735, 16.164], [6.021, 8.46, 17.169], [1.637, 4.842, 16.297], [1.708, 8.133, 18.74], [8.896, 10.155, 14.455], [3.433, 0.857, 17.714], [7.383, 7.127, 19.135], [1.202, 6.296, 15.595], [8.712, 8.193, 17.21], [7.667, 6.089, 17.183], [3.479, 6.752, 15.538], [2.346, 2.266, 17.588], [8.132, 3.705, 16.931], [4.075, 2.052, 14.286], [6.982, 2.357, 16.752], [6.442, 6.124, 15.212], [7.402, 2.023, 19.287], [0.45, 0.262, 14.552], [3.76, 4.445, 19.467], [6.934, 0.985, 12.814], [1.475, 7.663, 17.016], [6.686, 9.268, 14.25], [4.829, 5.648, 15.813], [4.565, 10.304, 18.985], [9.985, 6.257, 15.764], [0.276, 4.384, 19.381]]}, "structure_after_r2SCAN": {"cell_angstrom": [10.5, 10.5, 30.0], "elements": "Si Si O O O Si O Si Si O O Si O O Si O O O O O O Si O O Si Si Si Si O O O Si O O O O Si O Si O O O O O Si O O O Si O O Si O Si O O Si O O O Si O Si O O O O O Si O Si O O O O Hf O Hf O Hf O O Hf O Hf Hf O O Hf O O O Hf O Hf O Hf O O O Hf O Hf O Hf Hf O Hf O O O O O O O O O O O O Hf O O O O Hf Hf O O Hf O O O Hf Hf Hf O Hf O O Hf O O O O O O O O O Mo O Mo O Mo O Dy O O O Dy Mo O O Mo O O O O Mo O O O", "tags": "01101100010001111011011010111101100111011111110010010011101000001100010021211111222212222112121221111122111221211121212122121212122221222111221111111111111111111111111111111", "positions_angstrom": [[5.265, 9.789, 6.064], [7.585, 5.739, 9.08], [1.393, 6.263, 13.589], [4.364, 3.748, 6.469], [8.669, 5.26, 10.204], [1.477, 5.064, 12.48], [2.082, 4.79, 7.12], [4.171, 7.804, 8.078], [0.012, 1.104, 6.791], [4.077, 10.091, 11.597], [4.382, 6.175, 7.797], [0.307, 8.926, 5.8], [2.952, 1.602, 7.274], [10.004, 1.538, 13.214], [8.994, 8.278, 11.25], [8.248, 3.429, 12.777], [5.393, 3.178, 12.611], [5.263, 8.869, 7.442], [10.014, 3.087, 10.931], [8.307, 9.69, 11.626], [6.665, 4.502, 8.59], [3.999, 8.534, 11.21], [1.793, 2.939, 8.997], [0.81, 10.486, 5.903], [7.693, 10.177, 13.054], [8.231, 9.89, 6.037], [1.306, 8.758, 12.455], [6.442, 6.865, 11.475], [3.088, 4.692, 12.34], [7.362, 0.614, 16.448], [0.596, 0.721, 8.289], [6.932, 2.631, 12.21], [0.53, 3.914, 13.163], [3.448, 6.298, 5.428], [4.139, 8.991, 5.138], [7.958, 7.198, 11.94], [2.822, 0.603, 11.432], [6.873, 2.763, 10.584], [2.056, 1.378, 8.607], [2.642, 7.964, 11.945], [9.214, 8.194, 9.649], [1.464, 10.294, 11.911], [6.544, 6.716, 9.86], [5.729, 5.569, 12.142], [10.117, 4.534, 10.191], [3.08, 1.932, 12.232], [1.498, 8.148, 5.009], [10.365, 4.466, 8.596], [9.825, 2.977, 12.552], [6.758, 9.815, 5.378], [2.825, 8.132, 7.219], [5.882, 3.412, 9.478], [8.307, 6.558, 7.889], [2.994, 7.885, 5.612], [3.925, 8.126, 9.637], [2.768, 0.664, 9.812], [4.618, 4.428, 11.83], [8.932, 0.849, 6.428], [-0.04, 8.088, 11.889], [9.318, 9.075, 5.111], [3.603, 5.219, 6.689], [0.397, 2.699, 6.681], [4.455, 2.186, 7.076], [5.073, 0.924, 6.239], [4.626, 4.109, 10.254], [0.786, 5.355, 11.024], [5.297, 2.321, 8.475], [10.45, 8.149, 7.218], [1.056, 3.74, 7.79], [5.377, 8.002, 11.805], [9.045, 8.014, 8.048], [8.076, 9.159, 7.47], [1.83, 5.642, 24.355], [7.125, 4.624, 18.815], [8.825, 5.642, 24.352], [8.771, 8.499, 19.014], [7.147, 9.768, 18.859], [3.509, 6.017, 20.272], [1.812, 1.215, 14.471], [7.08, 0.668, 20.302], [8.819, 2.833, 24.411], [1.824, 0.392, 24.361], [0.076, 1.684, 23.989], [0.08, 0.43, 22.406], [8.857, 3.215, 19.099], [8.832, 9.521, 22.892], [8.83, 0.393, 24.363], [0.076, 3.156, 22.603], [3.578, 6.932, 23.988], [4.361, 4.503, 14.814], [2.164, 10.191, 17.608], [5.327, 8.082, 24.415], [7.009, 5.96, 20.314], [5.323, 0.392, 24.348], [5.415, 8.599, 18.744], [7.085, 0.425, 22.405], [1.828, 4.27, 22.884], [8.828, 4.494, 20.745], [1.748, 4.588, 20.737], [1.799, 1.848, 20.55], [5.309, 3.315, 19.174], [5.295, 9.766, 20.746], [8.823, 4.267, 22.886], [7.063, 5.678, 22.406], [-0.008, 5.854, 20.279], [3.651, 0.607, 20.354], [-0.045, 7.198, 18.645], [5.32, 4.272, 22.888], [1.83, 2.834, 24.412], [-0.103, 0.446, 16.066], [1.828, 8.084, 24.414], [8.793, 7.052, 20.512], [1.958, 9.781, 20.526], [5.374, 1.871, 20.607], [7.082, 8.402, 22.603], [5.254, 2.792, 17.123], [5.323, 5.64, 24.366], [5.234, 7.068, 20.24], [3.565, 0.423, 22.4], [8.833, 1.784, 20.552], [5.328, 9.513, 22.884], [5.32, 2.832, 24.412], [1.702, 7.109, 20.218], [3.578, 8.398, 22.595], [8.868, 9.775, 20.724], [3.572, 1.683, 23.982], [1.75, 3.252, 19.055], [3.574, 3.146, 22.587], [5.328, 4.606, 20.77], [7.077, 6.931, 23.99], [0.08, 8.402, 22.593], [0.082, 5.679, 22.401], [7.07, 3.152, 22.593], [0.126, 0.651, 20.263], [0.08, 6.936, 23.984], [1.829, 9.52, 22.886], [3.582, 5.675, 22.404], [7.198, 9.233, 15.747], [5.309, 5.74, 17.154], [3.344, 7.972, 18.735], [7.073, 1.686, 23.984], [8.832, 8.082, 24.415], [0.039, 2.027, 18.74], [0.085, 9.629, 18.82], [3.562, 2.108, 18.925], [1.046, 9.006, 14.077], [6.404, 2.57, 14.83], [4.156, 0.727, 15.676], [5.658, 8.575, 16.766], [1.808, 5.146, 16.198], [1.517, 8.34, 18.641], [8.864, 10.032, 14.197], [3.334, 0.945, 17.227], [7.126, 7.219, 18.676], [1.225, 6.539, 15.472], [8.5, 8.188, 16.842], [7.731, 6.045, 16.847], [3.468, 7.107, 15.251], [2.285, 2.381, 16.99], [8.226, 3.529, 16.783], [3.819, 2.378, 14.2], [6.889, 2.341, 16.456], [6.568, 6.532, 15.008], [7.096, 2.092, 18.738], [0.314, 0.301, 14.454], [3.512, 4.605, 18.893], [7.038, 1.113, 12.677], [1.491, 7.879, 16.873], [6.556, 9.349, 13.854], [4.864, 6.06, 15.491], [4.505, 10.507, 18.486], [10.021, 6.313, 15.673], [0.01, 4.528, 18.757]]}, "notes_on_the_results": {"known_limit": "Where our DFT code holds a lanthanide's 4f shell in the core, it uses pslibrary's PAW files with an added f projector. That projector was set by agreement with VASP, so a repeat in VASP isn't wholly independent. "}, "run_times": ["melt and quench of 2 cells with the learned potential PET-MAD, 64 runs (173 atoms): 3,286 to 8,444 s each on 4 vCPUs (AMD EPYC, Intel Xeon).", "r²SCAN relaxation in our DFT code, 126 runs (173 atoms): 131 to 970 s each on 16 vCPUs (AMD EPYC, Intel Xeon).", "HSE06 single point in our DFT code, 4 runs (173 atoms): 811 to 1,374 s each on 16 vCPUs (AMD EPYC, Intel Xeon)."]}